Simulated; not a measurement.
{"step": "SiBr3Cl* → SiBr3* + Cl*", "face": "C54-TiSi₂(111)", "about": "Part of a network of reactions for the thermal atomic layer deposition of TiSi2 on itself. The slab was cut from the crystal at rev-vdW-DF2's lattice (a = 4.805, b = 8.267, c = 8.541 Å), and is 6.9 Å thick, with its lowest 42% of atoms held and Si outermost. In rev-vdW-DF2 it had the lowest surface energy of 26 endings of 9 low-index faces that aren't polar, each in its smallest cell, at chemical potentials midway between those of the film's equilibria with its two neighbouring solids. In rev-vdW-DF2's tests of this slab with Cl, CO and an adatom, a finer k-mesh than the energies' moved an energy of adsorption by up to 0.01 eV (1.1%), a wider cell (where the site was the same) by 0.006 eV (0.5%), and more held layers by 0.04 eV (3.5%), where the percentages are of those energies' mean size. The film is taken to be this form of the crystal, though it may grow in another, or be amorphous.", "method": "Plane-wave PAW DFT in our DFT code. rev-vdW-DF2 made the structures and vibrations, from starts that learned potentials proposed, and r²SCAN+rVV10, optB88-vdW and RPBE are single points on those structures. optB88-vdW is close kin to rev-vdW-DF2, so their agreement shows little, and RPBE has no dispersion, so it binds large fragments too weakly. A star marks what is adsorbed. Each fragment is alone in its cell on a clean face, where a film that grows is crowded and rough. Energies are electronic, with no zero-point energy unless they say so. The slab is Ti24Si48, with its lowest 30 atoms held, in a cell of 1.36 nm² by 25 Å, with a dipole correction. Its k-mesh is 2×2 shifted for structures and 3×3 for energies, which are extrapolated from a Gaussian smearing of 0.2 eV. Each energy had a search for lower electronic states. rev-vdW-DF2's also tested for a magnet, and the other methods have spin only where it found one. Wavenumbers are with the slab held still, so by the reduced mass the stretch of a bond to one of its atoms is too low, by up to about half where that atom is much the lighter. Reactants and products are each at their lowest found, and apart, from runs that aren't among those timed here. For a metal complex that any cycle doses, a whole silane, H2, O2, O3 and N2O, that is only among the forms in which it lands from the gas. Free molecules and solids were relaxed in rev-vdW-DF2 too, in cells and meshes of their own, and each method has one cutoff for them and the slab. Atoms count as bonded within 1.22 times the sum of their covalent radii plus 0.1 Å, and hollows of different stacking aren't told apart.", "search": "The learned potential PET-MAD began 18 scans and 40 guesses with the bonds half made, and refined the lowest, which it also tried at 24 other places. Another learned potential climbed from 32 copies of the lowest tops. DFT tried 3 of the lowest paths, and a lower one may exist. Moves between sites and conformers are taken to be faster than the step. One calculator jumped between all these structures, which is the likely cause of any warning on its trajectory's energy.", "known_errors": ["Against 15 barriers of small molecules on Ru, Rh, Ir and NiAl, derived from measurements (three are those of functionals that match molecular beams, one of them RPBE), the mean absolute error was 0.41 eV (46% of the mean size) in rev-vdW-DF2, 0.50 (55%) in r²SCAN+rVV10, 0.35 (39%) in optB88-vdW and 0.16 (18%) in RPBE. On average rev-vdW-DF2 put the 7 from the gas 0.56 eV (77%) too low, the 5 splittings on the surface 0.29 eV (31%) too low and the 3 recombinations 0.28 eV (22%) too high. In rev-vdW-DF2, 29 differences between them of over 0.2 eV (0.87 on average) were 58% off, and 86% had the right sign. So rev-vdW-DF2 missed our pass mark (0.2 eV and 25%, with differences under 50% off and 85% right in sign). RPBE met it. Trends between faces are barely tested. No measured case had a halogen, a precursor or a large ligand, or was on Mo or a silicide.", "A random 162 steps were searched again on PET-MAD alone, about three times as hard and from another seed. In rev-vdW-DF2 its top was over 0.1 eV lower (about 14% of a typical barrier) in 24, and that much higher in 11. Only 10 of the lower ones were converged saddles that lead to the products, and those were at most 0.5 eV lower.", "As a test of the program alone, VASP made r²SCAN+rVV10 single points on the same structures for 1099 steps of smaller fragments without spin. Its barriers differed from our DFT code's by a mean 0.004 eV (0.6% of their mean size), and by at most 0.03."], "outcome": "The top is a saddle that was converged on DFT's forces, with a negative curvature along its mode. DFT relaxations from its two sides gave the structures before and after it. Those could stop at 0.05 eV/Å, so either may be a shelf and no true minimum.", "top_above_the_reactants_eV": {"rev-vdW-DF2": 0.54, "r²SCAN+rVV10": 0.68, "optB88-vdW": 0.59, "RPBE": 0.81, "range": "0.27 eV, 41% of their mean size (0.14 eV without RPBE)"}, "top_above_the_free_molecule_eV": {"rev-vdW-DF2": 0.07, "r²SCAN+rVV10": 0.2, "optB88-vdW": 0.0, "RPBE": 1.06, "range": "1.06 eV, 319% of their mean size (0.20 eV without RPBE)", "signs": "too near zero to tell"}, "reaction_energy_eV": {"rev-vdW-DF2": -0.89, "r²SCAN+rVV10": -0.75, "optB88-vdW": -0.79, "RPBE": -0.41, "range": "0.48 eV, 68% of their mean size (0.14 eV without RPBE)", "signs": "agree"}, "rates": {"about": "By transition-state theory, at kT/h over the highest in free energy of the top and the two sides, with no tunnelling, diffusion or count of equivalent paths. Where two fragments meet, a constant is per site, and is to be multiplied by both coverages. The adsorbate's atoms vibrate harmonically on a rigid slab, with imaginary modes and those under 50 cm⁻¹ raised to that, which understates the entropy of what is loosely bound.", "°C": [200, 300, 400], "forward": {"rev-vdW-DF2_zero_point_change_to_the_top_eV": -0.03, "rev-vdW-DF2_prefactor_over_the_top_at_300_°C_per_s": "2.6e+12", "log10_rate_constant_per_s": {"rev-vdW-DF2": [6.9, 7.9, 8.6], "r²SCAN+rVV10": [5.5, 6.7, 7.6], "optB88-vdW": [6.4, 7.5, 8.2], "RPBE": [4.1, 5.5, 6.6], "range": [2.8, 2.4, 2.0], "range_without_RPBE": [1.4, 1.2, 1.0]}}, "backward": {"rev-vdW-DF2_zero_point_change_to_the_top_eV": 0.0, "rev-vdW-DF2_prefactor_over_the_top_at_300_°C_per_s": "1.8e+12", "log10_rate_constant_per_s": {"rev-vdW-DF2": [-3.0, -0.4, 1.5], "r²SCAN+rVV10": [-3.0, -0.3, 1.5], "optB88-vdW": [-2.5, 0.1, 1.9], "RPBE": [-0.7, 1.5, 3.1], "range": [2.3, 1.9, 1.6], "range_without_RPBE": [0.5, 0.5, 0.4]}}, "from_the_gas": {"about": "Of an ideal gas that is trapped at every collision, and then either leaves or takes this step, on 15 sites a nm².", "collisions_per_site_and_s_at_10_Pa": [4600.0, 4200.0, 3900.0], "log10_chance_per_collision": {"rev-vdW-DF2": [-5.7, -5.4, -5.1], "r²SCAN+rVV10": [-7.1, -6.5, -6.1], "optB88-vdW": [-4.9, -4.8, -4.6], "RPBE": [-16.3, -14.1, -12.6], "range": [11.4, 9.3, 8.0], "range_without_RPBE": [2.2, 1.7, 1.5]}}}, "in_rev-vdW-DF2": {"apart": {"SiBr3Cl*": "no bond to the slab", "SiBr3*": "Si to 1 Si and 1 Ti", "Cl*": "Cl to 1 Si and 1 Ti"}, "along_the_path": {"before": {"eV_against_the_top_on_the_structures_mesh": -0.47, "parting_Cl1–Si2_Å": 2.05, "bonded": "no bond to the slab"}, "top": {"eV_against_the_top_on_the_structures_mesh": 0.0, "parting_Cl1–Si2_Å": 2.23, "bonded": "Cl to 1 Ti; Si to 1 Si"}, "after": {"eV_against_the_top_on_the_structures_mesh": -1.02, "parting_Cl1–Si2_Å": 3.79, "bonded": "Cl to 1 Si and 1 Ti; Si to 1 Si"}}, "at_the_top": {"bonds_to_the_slab_Å": {"Cl1–Ti(s)": [2.65], "Si2–Si(s)": [2.86]}, "own_bonds_Å": {"Cl1–Si2": 2.23, "Si2–Br3": 2.27, "Si2–Br4": 2.25, "Si2–Br5": 2.26}, "bader_charge_e": -0.36, "bader_charges_e": {"Cl1": -0.69, "Si2": 2.16, "Br3": -0.6, "Br4": -0.61, "Br5": -0.6}, "work_function_eV": {"clean": 4.68, "with_it": 5.07}, "d_band_centre_of_the_bonded_atoms_when_clean_eV": 1.13, "largest_move_of_a_slab_atom_Å": 0.13, "wavenumbers_cm-1": "65i 14 17 31 44 57 82 89 125 137 183 201 358 388 425", "structure_Å": "Cl1 0.00 0.00 1.78; Si2 1.02 1.70 2.79; Br3 3.28 1.83 2.77; Br4 0.67 0.87 4.86; Br5 -0.11 3.66 2.92; Ti(s) -0.04 0.10 -0.87; Si(s) 1.21 2.31 0.01"}}, "notes": ["SiBr3Cl* is taken as it lands from the gas, with no full bond from its Si to the slab. A form with one may be much lower, and may be the one in which it lands on another face.", "In RPBE the reactant lies above the free molecule at this structure, so that method's rates here mean little."], "run_times": ["a search for a fragment's poses with the learned potential PET-MAD (77 atoms): 556 s on 16 vCPUs (AMD EPYC).", "a search for a step's saddles with the learned potential PET-MAD (77 atoms): 1,602 s on 16 vCPUs (AMD EPYC).", "rev-vdW-DF2 search for a saddle and its ends in our DFT code, with the learned potential PET-MAD choosing the steps, 2 runs (77 atoms): 458 to 652 s each on 16 vCPUs (AMD EPYC).", "rev-vdW-DF2 relaxation of a slab in our DFT code (72 atoms): 25 s on 16 vCPUs (AMD EPYC).", "rev-vdW-DF2 single point on a slab in our DFT code, with a search for lower electronic states, 3 runs (72 to 77 atoms): 14 to 272 s each on 16 vCPUs (AMD EPYC).", "r²SCAN+rVV10 single point on a slab in our DFT code, with a search for lower electronic states, 2 runs (72 to 77 atoms): 85 to 186 s each on 16 vCPUs (AMD EPYC).", "optB88-vdW single point on a slab in our DFT code, with a search for lower electronic states, 2 runs (72 to 77 atoms): 27 to 57 s each on 16 vCPUs (AMD EPYC).", "RPBE single point on a slab in our DFT code, with a search for lower electronic states, 2 runs (72 to 77 atoms): 19 to 49 s each on 16 vCPUs (AMD EPYC).", "searches for saddles and their ends with a learned potential, and not DFT (77 atoms): 21 s on one shared H100.", "rev-vdW-DF2 force constants of an adsorbate by finite differences in our DFT code (77 atoms): 471 s on 16 vCPUs (AMD EPYC)."]}